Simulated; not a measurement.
{"formula": "Co7Ga", "space_group": "Fm-3m", "property": "surface energy and work function", "of": {"face": "(1 1 1)", "terminations": ["4 Co, with Co3Ga at 2.05 Å beneath it as cut", "Co3Ga, with 4 Co at 2.05 Å beneath it as cut"]}, "method": {"name": "r²SCAN on a slab", "program": "dft", "known_error": "In our r²SCAN tests on four faces of Fe and Ni, work functions were 0.25 to 1.0 eV too low, and Fe's mean surface energy matched measurement; other magnets' are untested."}, "notes": ["The slab was started in the crystal's magnetic order, and no other was tried at the face.", "The surface stress is rough: in our test on one face of a metal, it went from 0.8 to 1.9 N/m with the mesh and the thickness.", "The moments are sizes, for each element's outermost atoms, however deep those lie. Each is within a sphere whose radius is about 0.4 of its atom's shortest bond, so a change in that bond at the face changes the value by that alone.", "The cut breaks 41.2 Co–Co (2.51 Å) and 13.7 Co–Ga (2.51 Å) bonds per nm², for the two new faces together.", "The slab's two sides differ, so its energy and stress are their means, and any pair of numbers is in the order of the terminations.", "The slab is bare and stoichiometric. A learned potential (PET-OMat) chose its cut and starting positions, from which r²SCAN relaxed it, with its middle held. A reconstruction may have been missed, and no other thickness was tried.", "The remaining notes are on the crystal's structure and ground state.", "r²SCAN puts the magnetic metals Cr, Fe and Co too low in energy beside many of their compounds, so one that has been made can seem unstable, most of all where that element is among its competing phases.", "r²SCAN can give a metal moments that are too large, or that the real one lacks, and can choose the wrong order."], "structure": {"cell": {"a": 7.099}, "sites": [["Co", "4a", 0, 0, 0], ["Co", "24d", 0, 0.25, 0.25], ["Ga", "4b", 0.5, 0.5, 0.5]], "relaxed_in": "r²SCAN", "starting_structure": "a guess, made by putting other elements into a known structure and scaling its cell", "slab": {"atoms": 24, "thickness_A": 12.3, "surface_cell": {"a": 5.02, "b": 5.02, "gamma": 120.0}}}, "values": {"mean_surface_energy_J_per_m2": 2.11, "work_function_eV": [5.21, 4.69], "mean_tensile_surface_stress_averaged_over_directions_N_per_m": 3.4, "outer_atoms_move_out_from_slab_middle_A": [{"Co": -0.04}, {"Co": -0.1, "Ga": 0.24}], "moment_within_spheres_of_topmost_atoms_μB": [{"Co": 1.99}, {"Co": 1.93}], "their_moment_within_spheres_in_the_crystal_μB": [{"Co": 1.83}, {"Co": 1.79}]}, "ground_state": {"method": "r²SCAN", "program": "dft", "energy_above_hull_meV_per_atom": 50, "magnetic_order": "ferromagnetic"}, "run_times": {"this_property": ["The learned potential PET-OMat, first guess at the structure, which DFT may not use (8 atoms): 6 s on 4 vCPUs (Intel Xeon).", "The learned potential PET-OMat, screening and relaxations of candidate slabs, 3 runs (at most 96 atoms): from 32 s (1 face) to 65 s (7 faces) on 16 vCPUs (AMD EPYC), summing to 2.3 min.", "r²SCAN relaxation in a fixed cell, 4 runs (spin-polarised, cell with vacuum): from 51 s (24 atoms, 64 k-points, 4 steps) to 3.2 min (40 atoms, 48 k-points, 5 steps) on 16 vCPUs, summing to 8.4 min.", "r²SCAN single point, 4 runs (spin-polarised, cell with vacuum): from 47 s (24 atoms, 121 k-points) to 3.2 min (40 atoms, 88 k-points) on 16 vCPUs (AMD EPYC), summing to 7.6 min.", "r²SCAN single point, 3 runs (8 atoms, spin-polarised): from 3.4 min (1,936 k-points) to 6.7 min (2,288 k-points) on 4 vCPUs (Intel Xeon), summing to 14 min.", "Together these used 5.8 vCPU-hours.", "These runs were for 4 cuts of its faces together."]}}